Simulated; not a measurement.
{"formula": "Nb2Ir9Cu", "space_group": "P4/mmm", "property": "electric field gradients and quadrupole couplings", "method": {"name": "r²SCAN", "program": "dft", "known_error": "These runs use's own PAW data, which differ from the ground state's."}, "notes": ["The gradients are for atoms at rest. Vzz is the tensor's principal value of largest size. A coupling is the size of eQVzz/h, for the isotope's tabulated quadrupole moment Q (Stone, IAEA, INDC(NDS)-0833, 2021). A site's number counts its element's sites in the structure's order.", "Spin–orbit coupling is left out, which can move the gradients at and beside Ir. In our tests it moved some heavy elements' by next to nothing, and Bi's in Bi₂Se₃ by over half."], "caution": "Some of these results are doubtful; see the notes after them.", "values": {"sites": {"Nb": {"Vzz_1e21_V_per_m2": -0.64, "asymmetry": 0.0, "isotope": "93Nb", "quadrupole_coupling_size_MHz": 4.98, "highest_NQR_line_MHz": 0.829}, "Ir1": {"Vzz_1e21_V_per_m2": -5.88, "asymmetry": 0.0, "Vzz_axis": "along c", "isotope": "191Ir", "quadrupole_coupling_size_MHz": 116, "highest_NQR_line_MHz": 58.0}, "Ir2": {"Vzz_1e21_V_per_m2": -2.07, "asymmetry": 0.26, "Vzz_axis": "at right angles to c", "isotope": "191Ir", "quadrupole_coupling_size_MHz": 40.9, "highest_NQR_line_MHz": 20.7}, "Ir3": {"Vzz_1e21_V_per_m2": -4.46, "asymmetry": 0.0, "Vzz_axis": "along c", "isotope": "191Ir", "quadrupole_coupling_size_MHz": 88.1, "highest_NQR_line_MHz": 44.0}, "Ir4": {"Vzz_1e21_V_per_m2": -4.39, "asymmetry": 0.94, "Vzz_axis": "at right angles to c", "isotope": "191Ir", "quadrupole_coupling_size_MHz": 86.7, "highest_NQR_line_MHz": 49.4}, "Cu": {"Vzz_1e21_V_per_m2": 0.54, "asymmetry": 0.0, "isotope": "63Cu", "quadrupole_coupling_size_MHz": 2.89, "highest_NQR_line_MHz": 1.45}}}, "structure": {"cell": {"a": 3.878, "c": 11.563}, "sites": [["Nb", "2g", 0, 0, 0.3264], ["Ir", "1c", 0.5, 0.5, 0], ["Ir", "2e", 0, 0.5, 0.5], ["Ir", "2h", 0.5, 0.5, 0.3327], ["Ir", "4i", 0, 0.5, 0.1648], ["Cu", "1a", 0, 0, 0]], "relaxed_in": "r²SCAN", "starting_structure": "a calculated one from the Alexandria database"}, "ground_state": {"method": "r²SCAN", "program": "dft", "energy_above_hull_meV_per_atom": 61, "magnetic_order": "none"}, "notes_on_the_results": {"notes": ["At Ir1, a coarser mesh of k-points changes the gradient by 8%.", "At Ir2, a coarser mesh of k-points changes the gradient by 10%.", "At Ir4, a coarser mesh of k-points changes the gradient by 8%.", "By Löwdin's projections in the DFT code, Ir1's d orbitals hold 7.96 electrons, and dxy + dx²−y² − (dxz + dyz)/2 − dz² is +0.06, with z along the axis of Vzz; Ir3's d orbitals hold 7.89 electrons, and dxy + dx²−y² − (dxz + dyz)/2 − dz² is +0.04, with z along the axis of Vzz; Ir4's d orbitals hold 7.92 electrons, and dxy + dx²−y² − (dxz + dyz)/2 − dz² is +0.06, with z along the axis of Vzz. These counts move charge from anions to cations, so they compare only between sites with like neighbours, and to about 0.03 electron. A positive imbalance makes Vzz more positive, but uneven p orbitals, which aren't counted, often outweigh it.", "The gradient at Ir1, Ir2, Ir3 and Ir4 is less sure than the known error says.", "At Nb and Cu, a coarser mesh of k-points may change the gradient by up to a quarter, or by 0.04 × 10²¹ V/m² where it is small.", "Where the asymmetry is near 1, Vzz's sign and axis say little."]}, "run_times": {"this_property": ["r²SCAN single point with electric field gradients (12 atoms, 1,024 k-points): 48 s on 4 vCPUs (Intel Xeon).", "r²SCAN single point with electric field gradients on a coarser k-mesh as a check (12 atoms, 486 k-points): 23 s on 4 vCPUs (Intel Xeon).", "r²SCAN single point (12 atoms, 486 k-points): 57 s on 4 vCPUs (Intel Xeon).", "Together these used 8.5 vCPU-minutes."]}}